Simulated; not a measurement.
{"material": "amorphous Dy₀.₉Al₀.₁O₁.₀₉N₀.₂₇ on Si", "family": "amorphous insulators on silicon, germanium and other cubic channels", "design": {"channel": "Si", "host": "Dy", "guest": "Al", "share": 0.1, "nitrogen": 0.2}, "what": "one periodic stack of amorphous Dy₀.₉Al₀.₁O₁.₀₉N₀.₂₇ and Si(001), with two interfaces", "formula": "Al5Dy43N16O64Si88", "method": "A stack is periodic, with two abrupt interfaces on Si(001), and has no native oxide, interlayer, hydrogen or fixed charge. The insulator has just enough extra anions to take the electrons of the faces' cut bonds. The insulator was melted and quenched between the faces by the learned potential PET-MAD, with every mass set to 25 u, under restraints that keep the channel whole, its back bonds free of anions, the anions apart and the film unpolarised. Then r²SCAN relaxed it for up to about eight steps at one k-point, with the channel's inner planes held, and lined up the two sides by the potentials at their atoms. The insulator's edges are medians over 6 cells of the glass alone, which PET-MAD quenched and r²SCAN relaxed. They are from PBE0 with 1/ε∞ of exact exchange, in one snapshot of PET-MAD's zero-point and 300 K vibrations. The channel's edges are HSE06's at r²SCAN's lattice, with the valence edge raised as spin–orbit coupling raises r²SCAN's. The code is our DFT code, but for the channel's lattice and spin–orbit shift and the glass's ε∞, which are VASP's.", "check_against_measurements": {"summary": "This method failed its check, against internal photoemission from one group on 12 channels and photoemission from seven groups on silicon. Between channels, a change in the insulator's conduction edge over the channel's valence edge was 0.68 eV off (root mean square), where 0.5 was allowed and predicting no change gives 0.70. A change of insulator was 0.69 eV off for electrons, against 0.64, and 0.87 for holes, against 0.92. Without silica, both were about twice as far off as predicting no change. Against internal photoemission, the conduction edges of insulators other than silica lay 0.5 eV too low on silicon, on average, and 0.5 eV too high on germanium. Barriers for holes were 0.7 eV too high on average, and Al₂O₃'s and HfO₂'s on silicon 0.9 to 2.3 eV too high. Nine of the alloy channels weren't compared, SiGe among them. The channel's gap, which the barrier for electrons subtracts, is unchecked, as are the density, the permittivity and the bonds.", "properties": {}}, "known_limit": "Where our DFT code holds a lanthanide's 4f shell in the core, it uses pslibrary's PAW files with an added f projector. That projector was set by agreement with VASP, so a repeat in VASP isn't wholly independent.", "caveats": ["The potential feels no long-range field, and it sets where the ions near the interface end up, and so the interface's dipole. Melting eight pairs again in r²SCAN moved their mean barriers by up to 0.7 eV, and the standard errors leave that out.", "A stack has a gap if r²SCAN gives it over 0.3 eV at its one k-point. The others are averaged in, and the mean is unsound if they are the majority.", "The learned potential treated Dy as Y. DFT has Dy with its 4f shell in the core, so the edges leave out any 4f levels.", "By our own rule, a cell is partly crystallised if its cations' strongest Bragg peak is over half a perfect crystal's. Glassy ones have 0.15 to 0.4 of it, and some lie between.", "The hybrid's gaps of these glasses can miss those of real films by about 2 eV either way. Silica's is 9.9 eV against a measured 8.9 (Afanas'ev and Stesmans, 2000)."], "against_photoemission": "This very pair wasn't compared. Nitrogen moves the valence edge, and this design may miss by another amount.", "this_stack": {"electron_barrier_ev": 1.678, "hole_barrier_ev": 1.095, "r2scan_gap_at_one_k_point_ev": 0.13}, "mean_of_all_stacks": {"electron_barrier_ev": 1.395, "hole_barrier_ev": 1.377, "percent_with_a_gap": 50.0}, "partly_crystallised": false, "strongest_bragg_peak_of_the_cations": 0.228, "mean_atom_of_the_channel_faces": {"bonds_to_insulator_anions": 1.75, "bonds_to_insulator_cations": 0.0, "bonds_along_the_face": 0.25, "share_with_under_four_bonds": 0.0}, "largest_force_left_ev_angstrom": 0.098, "quench_ps": 13.8, "structure_from_learned_potential": {"lattice_angstrom": [[10.88, 0.0, 0.0], [0.0, 10.88, 0.0], [0.0, 0.0, 31.993]], "sites_fractional": [["Si", 0.9432, 0.9458, 0.427], ["Si", 0.2676, 0.282, 0.4335], ["Si", 0.9587, 0.4955, 0.4268], ["Si", 0.2626, 0.7505, 0.4347], ["Si", 0.4705, 0.969, 0.4258], ["Si", 0.7679, 0.2581, 0.4266], ["Si", 0.4854, 0.4845, 0.4223], ["Si", 0.7724, 0.7942, 0.4199], ["Si", 0.1202, 0.3833, 0.3885], ["Si", 0.3655, 0.1278, 0.3886], ["Si", 0.1183, 0.8632, 0.3892], ["Si", 0.369, 0.6265, 0.3826], ["Si", 0.6224, 0.3634, 0.3832], ["Si", 0.8761, 0.117, 0.3837], ["Si", 0.6176, 0.8819, 0.3787], ["Si", 0.8657, 0.6339, 0.3806], ["Si", 0.0029, 0.2497, 0.3428], ["Si", 0.2419, 0.9975, 0.3446], ["Si", 0.0019, 0.7499, 0.3403], ["Si", 0.2454, 0.4987, 0.3414], ["Si", 0.4935, 0.2426, 0.3415], ["Si", 0.7496, 0.0033, 0.3388], ["Si", 0.4976, 0.7464, 0.3394], ["Si", 0.7444, 0.497, 0.3407], ["Si", 0.125, 0.125, 0.2975], ["Si", 0.375, 0.375, 0.2975], ["Si", 0.125, 0.625, 0.2975], ["Si", 0.375, 0.875, 0.2975], ["Si", 0.625, 0.125, 0.2975], ["Si", 0.875, 0.375, 0.2975], ["Si", 0.625, 0.625, 0.2975], ["Si", 0.875, 0.875, 0.2975], ["Si", 0.0, 0.0, 0.255], ["Si", 0.25, 0.25, 0.255], ["Si", 0.0, 0.5, 0.255], ["Si", 0.25, 0.75, 0.255], ["Si", 0.5, 0.0, 0.255], ["Si", 0.75, 0.25, 0.255], ["Si", 0.5, 0.5, 0.255], ["Si", 0.75, 0.75, 0.255], ["Si", 0.125, 0.375, 0.2125], ["Si", 0.375, 0.125, 0.2125], ["Si", 0.125, 0.875, 0.2125], ["Si", 0.375, 0.625, 0.2125], ["Si", 0.625, 0.375, 0.2125], ["Si", 0.875, 0.125, 0.2125], ["Si", 0.625, 0.875, 0.2125], ["Si", 0.875, 0.625, 0.2125], ["Si", 0.0, 0.25, 0.17], ["Si", 0.25, 0.0, 0.17], ["Si", 0.0, 0.75, 0.17], ["Si", 0.25, 0.5, 0.17], ["Si", 0.5, 0.25, 0.17], ["Si", 0.75, 0.0, 0.17], ["Si", 0.5, 0.75, 0.17], ["Si", 0.75, 0.5, 0.17], ["Si", 0.125, 0.125, 0.1275], ["Si", 0.375, 0.375, 0.1275], ["Si", 0.125, 0.625, 0.1275], ["Si", 0.375, 0.875, 0.1275], ["Si", 0.625, 0.125, 0.1275], ["Si", 0.875, 0.375, 0.1275], ["Si", 0.625, 0.625, 0.1275], ["Si", 0.875, 0.875, 0.1275], ["Si", 0.0015, 0.998, 0.0834], ["Si", 0.2501, 0.2527, 0.0845], ["Si", 0.0048, 0.4942, 0.0853], ["Si", 0.2485, 0.7551, 0.0841], ["Si", 0.501, 0.9965, 0.0874], ["Si", 0.747, 0.2539, 0.0841], ["Si", 0.4985, 0.5025, 0.0806], ["Si", 0.7514, 0.7474, 0.085], ["Si", 0.1281, 0.3739, 0.039], ["Si", 0.3819, 0.1257, 0.0464], ["Si", 0.1311, 0.882, 0.0388], ["Si", 0.3714, 0.638, 0.0392], ["Si", 0.6279, 0.3755, 0.0363], ["Si", 0.8688, 0.1209, 0.0427], ["Si", 0.6171, 0.8677, 0.0444], ["Si", 0.8817, 0.6215, 0.0446], ["Si", 0.9812, 0.2548, 0.9989], ["Si", 0.2807, 0.0019, 0.9972], ["Si", 0.0169, 0.7323, 0.0004], ["Si", 0.2244, 0.5332, 0.997], ["Si", 0.5461, 0.1918, 0.0037], ["Si", 0.7001, 0.0276, 0.0057], ["Si", 0.4758, 0.7882, 0.9927], ["Si", 0.7888, 0.4808, 0.9973], ["Dy", 0.4928, 0.5131, 0.6607], ["O", 0.7641, 0.6576, 0.5454], ["Dy", 0.9122, 0.2947, 0.501], ["O", 0.306, 0.4671, 0.9605], ["N", 0.0787, 0.8742, 0.8673], ["O", 0.9189, 0.3858, 0.6367], ["O", 0.7889, 0.1604, 0.6533], ["O", 0.1535, 0.2578, 0.6179], ["N", 0.3112, 0.2021, 0.7718], ["Dy", 0.1096, 0.0648, 0.9011], ["O", 0.2567, 0.7968, 0.8076], ["O", 0.3378, 0.781, 0.7202], ["O", 0.9879, 0.795, 0.7826], ["Al", 0.1121, 0.8631, 0.8108], ["O", 0.177, 0.4642, 0.5396], ["O", 0.7853, 0.748, 0.6304], ["Dy", 0.8378, 0.4902, 0.878], ["Dy", 0.2296, 0.2769, 0.5482], ["Dy", 0.2164, 0.0652, 0.6438], ["O", 0.132, 0.0773, 0.7053], ["O", 0.6333, 0.5752, 0.8808], ["Dy", 0.0798, 0.6328, 0.5254], ["N", 0.4428, 0.6736, 0.5425], ["O", 0.4073, 0.4047, 0.8879], ["O", 0.6634, 0.8514, 0.8692], ["O", 0.0236, 0.0088, 0.6165], ["Dy", 0.2957, 0.0067, 0.7454], ["O", 0.2277, 0.838, 0.6434], ["O", 0.5553, 0.9891, 0.4674], ["Dy", 0.8085, 0.1639, 0.9271], ["O", 0.7449, 0.3277, 0.9056], ["O", 0.2633, 0.6898, 0.8969], ["O", 0.9607, 0.966, 0.4772], ["O", 0.1199, 0.0072, 0.785], ["Dy", 0.6039, 0.7121, 0.5877], ["O", 0.9018, 0.0846, 0.8751], ["O", 0.2954, 0.5357, 0.6624], ["Dy", 0.8787, 0.8828, 0.848], ["O", 0.6457, 0.7021, 0.7955], ["O", 0.4555, 0.9754, 0.7861], ["Al", 0.2775, 0.7006, 0.6746], ["O", 0.2286, 0.0908, 0.9602], ["Dy", 0.3944, 0.3794, 0.7551], ["O", 0.8665, 0.7015, 0.8815], ["Dy", 0.1164, 0.4595, 0.6451], ["Dy", 0.8513, 0.3441, 0.7013], ["O", 0.7766, 0.5536, 0.9539], ["O", 0.5874, 0.144, 0.5612], ["N", 0.5423, 0.742, 0.9481], ["N", 0.3774, 0.8544, 0.4434], ["Dy", 0.3578, 0.5229, 0.508], ["Dy", 0.5831, 0.1818, 0.6741], ["Dy", 0.5864, 0.341, 0.5728], ["Dy", 0.0517, 0.5798, 0.7453], ["Dy", 0.6342, 0.9069, 0.7846], ["O", 0.0437, 0.2975, 0.8119], ["Dy", 0.5867, 0.3462, 0.8611], ["O", 0.1091, 0.6637, 0.6857], ["O", 0.2158, 0.2422, 0.4783], ["O", 0.9964, 0.1844, 0.954], ["Al", 0.6084, 0.7044, 0.8493], ["O", 0.1188, 0.8119, 0.5609], ["N", 0.8433, 0.5468, 0.7266], ["Al", 0.5124, 0.0205, 0.5841], ["O", 0.6451, 0.3285, 0.717], ["O", 0.8113, 0.9991, 0.7934], ["O", 0.3546, 0.9479, 0.8775], ["Dy", 0.7968, 0.9663, 0.6314], ["O", 0.4988, 0.5537, 0.728], ["N", 0.8512, 0.3883, 0.4387], ["O", 0.5584, 0.8963, 0.5511], ["O", 0.9609, 0.5574, 0.4751], ["Dy", 0.676, 0.4957, 0.7695], ["Dy", 0.3816, 0.659, 0.7778], ["Dy", 0.0657, 0.688, 0.9074], ["O", 0.5918, 0.9916, 0.6326], ["O", 0.9155, 0.8765, 0.6856], ["Dy", 0.788, 0.7251, 0.6989], ["O", 0.4128, 0.358, 0.543], ["Dy", 0.8677, 0.2105, 0.8131], ["N", 0.2237, 0.6682, 0.4769], ["O", 0.5418, 0.5484, 0.4654], ["O", 0.3759, 0.3911, 0.4425], ["Dy", 0.8335, 0.5323, 0.5955], ["O", 0.8766, 0.3601, 0.9875], ["N", 0.1161, 0.6301, 0.9788], ["O", 0.0271, 0.6029, 0.6009], ["O", 0.5063, 0.183, 0.9541], ["O", 0.0633, 0.3995, 0.7092], ["N", 0.7929, 0.3931, 0.5442], ["Dy", 0.1169, 0.2476, 0.7514], ["Dy", 0.4301, 0.5902, 0.9125], ["Dy", 0.5206, 0.7837, 0.4902], ["O", 0.715, 0.7492, 0.4652], ["Dy", 0.3728, 0.114, 0.8344], ["O", 0.4463, 0.7096, 0.8478], ["Dy", 0.329, 0.275, 0.9331], ["O", 0.9389, 0.7894, 0.9611], ["N", 0.2297, 0.2103, 0.8776], ["Dy", 0.6921, 0.0445, 0.5136], ["Dy", 0.7453, 0.7442, 0.9348], ["O", 0.6361, 0.5191, 0.6116], ["N", 0.7579, 0.1883, 0.4732], ["O", 0.7106, 0.9907, 0.9544], ["O", 0.3967, 0.0565, 0.6855], ["Al", 0.31, 0.8012, 0.8605], ["Dy", 0.1827, 0.399, 0.8444], ["Dy", 0.9627, 0.9868, 0.7408], ["Dy", 0.749, 0.5492, 0.4916], ["N", 0.7666, 0.3849, 0.8206], ["Dy", 0.0146, 0.9803, 0.5421], ["O", 0.3501, 0.015, 0.5884], ["O", 0.0346, 0.1835, 0.5435], ["Dy", 0.4877, 0.8727, 0.6804], ["O", 0.5028, 0.3126, 0.636], ["N", 0.3975, 0.9166, 0.9787], ["O", 0.8297, 0.006, 0.5647], ["O", 0.5432, 0.1423, 0.8684], ["N", 0.451, 0.7216, 0.6376], ["O", 0.9155, 0.1911, 0.7446], ["Dy", 0.3233, 0.8063, 0.5806], ["O", 0.6546, 0.8662, 0.718], ["Dy", 0.0369, 0.7857, 0.6326], ["Dy", 0.9486, 0.2093, 0.6066], ["Dy", 0.5173, 0.9736, 0.9162], ["O", 0.5071, 0.4296, 0.8041], ["O", 0.0435, 0.5041, 0.8787], ["N", 0.238, 0.5052, 0.7791]]}, "structure_after_r2scan": {"lattice_angstrom": [[10.88, 0.0, 0.0], [0.0, 10.88, 0.0], [0.0, 0.0, 31.993]], "sites_fractional": [["Si", 0.943, 0.9449, 0.4278], ["Si", 0.2688, 0.2866, 0.4332], ["Si", 0.9643, 0.4979, 0.4266], ["Si", 0.268, 0.7507, 0.436], ["Si", 0.4756, 0.9709, 0.4263], ["Si", 0.7742, 0.2601, 0.4277], ["Si", 0.489, 0.4853, 0.4225], ["Si", 0.7763, 0.7948, 0.4202], ["Si", 0.1232, 0.3856, 0.3881], ["Si", 0.3679, 0.1301, 0.3894], ["Si", 0.1209, 0.866, 0.3886], ["Si", 0.3737, 0.6257, 0.3814], ["Si", 0.6253, 0.365, 0.3825], ["Si", 0.8794, 0.1154, 0.3829], ["Si", 0.6203, 0.8819, 0.3791], ["Si", 0.8688, 0.6352, 0.3807], ["Si", 0.0041, 0.2513, 0.3432], ["Si", 0.2452, 0.9995, 0.3449], ["Si", 0.0033, 0.7516, 0.3401], ["Si", 0.247, 0.4997, 0.3409], ["Si", 0.4944, 0.2434, 0.3415], ["Si", 0.7504, 0.0032, 0.3386], ["Si", 0.4997, 0.7485, 0.3396], ["Si", 0.747, 0.4991, 0.341], ["Si", 0.125, 0.125, 0.2975], ["Si", 0.375, 0.375, 0.2975], ["Si", 0.125, 0.625, 0.2975], ["Si", 0.375, 0.875, 0.2975], ["Si", 0.625, 0.125, 0.2975], ["Si", 0.875, 0.375, 0.2975], ["Si", 0.625, 0.625, 0.2975], ["Si", 0.875, 0.875, 0.2975], ["Si", 0.0, 0.0, 0.255], ["Si", 0.25, 0.25, 0.255], ["Si", 0.0, 0.5, 0.255], ["Si", 0.25, 0.75, 0.255], ["Si", 0.5, 0.0, 0.255], ["Si", 0.75, 0.25, 0.255], ["Si", 0.5, 0.5, 0.255], ["Si", 0.75, 0.75, 0.255], ["Si", 0.125, 0.375, 0.2125], ["Si", 0.375, 0.125, 0.2125], ["Si", 0.125, 0.875, 0.2125], ["Si", 0.375, 0.625, 0.2125], ["Si", 0.625, 0.375, 0.2125], ["Si", 0.875, 0.125, 0.2125], ["Si", 0.625, 0.875, 0.2125], ["Si", 0.875, 0.625, 0.2125], ["Si", 0.0, 0.25, 0.17], ["Si", 0.25, 0.0, 0.17], ["Si", 0.0, 0.75, 0.17], ["Si", 0.25, 0.5, 0.17], ["Si", 0.5, 0.25, 0.17], ["Si", 0.75, 0.0, 0.17], ["Si", 0.5, 0.75, 0.17], ["Si", 0.75, 0.5, 0.17], ["Si", 0.125, 0.125, 0.1275], ["Si", 0.375, 0.375, 0.1275], ["Si", 0.125, 0.625, 0.1275], ["Si", 0.375, 0.875, 0.1275], ["Si", 0.625, 0.125, 0.1275], ["Si", 0.875, 0.375, 0.1275], ["Si", 0.625, 0.625, 0.1275], ["Si", 0.875, 0.875, 0.1275], ["Si", 0.0013, 0.998, 0.0836], ["Si", 0.2503, 0.2528, 0.0845], ["Si", 0.0054, 0.4954, 0.085], ["Si", 0.249, 0.7545, 0.0835], ["Si", 0.5, 0.9959, 0.0873], ["Si", 0.7479, 0.2535, 0.0837], ["Si", 0.5003, 0.5007, 0.0808], ["Si", 0.7514, 0.7466, 0.0849], ["Si", 0.1298, 0.3754, 0.0393], ["Si", 0.3811, 0.1251, 0.0465], ["Si", 0.1305, 0.8826, 0.0388], ["Si", 0.3755, 0.6366, 0.0398], ["Si", 0.6276, 0.3743, 0.0355], ["Si", 0.8705, 0.1205, 0.0424], ["Si", 0.6173, 0.8677, 0.0446], ["Si", 0.8804, 0.6209, 0.0445], ["Si", 0.9832, 0.2561, 0.9993], ["Si", 0.281, 0.0007, 0.997], ["Si", 0.0155, 0.7311, 0.9999], ["Si", 0.227, 0.5321, 0.9963], ["Si", 0.5457, 0.1892, 0.0033], ["Si", 0.7008, 0.0281, 0.0054], ["Si", 0.4777, 0.7861, 0.9925], ["Si", 0.7891, 0.4798, 0.9968], ["Dy", 0.5008, 0.5101, 0.6602], ["O", 0.7756, 0.6576, 0.5455], ["Dy", 0.9252, 0.2968, 0.5008], ["O", 0.307, 0.4673, 0.9596], ["N", 0.0839, 0.8765, 0.8674], ["O", 0.9264, 0.3837, 0.6364], ["O", 0.7956, 0.1586, 0.6534], ["O", 0.1606, 0.2561, 0.6168], ["N", 0.3195, 0.2017, 0.7701], ["Dy", 0.1122, 0.0679, 0.9015], ["O", 0.2588, 0.7961, 0.8073], ["O", 0.3452, 0.779, 0.7198], ["O", 0.9867, 0.8079, 0.7837], ["Al", 0.1169, 0.8678, 0.8108], ["O", 0.1852, 0.4651, 0.5405], ["O", 0.7914, 0.7439, 0.6309], ["Dy", 0.8388, 0.4908, 0.8767], ["Dy", 0.2364, 0.2775, 0.5483], ["Dy", 0.2234, 0.0637, 0.6433], ["O", 0.1368, 0.0758, 0.7044], ["O", 0.64, 0.5814, 0.8808], ["Dy", 0.084, 0.6307, 0.5269], ["N", 0.4502, 0.6741, 0.5419], ["O", 0.4189, 0.403, 0.8892], ["O", 0.6637, 0.8527, 0.8686], ["O", 0.0313, 0.0069, 0.616], ["Dy", 0.3025, 0.007, 0.7441], ["O", 0.2355, 0.8359, 0.6431], ["O", 0.5605, 0.9904, 0.4678], ["Dy", 0.8142, 0.1645, 0.9278], ["O", 0.7489, 0.3254, 0.9038], ["O", 0.2646, 0.6882, 0.8971], ["O", 0.9563, 0.9664, 0.4778], ["O", 0.1282, 0.0114, 0.7847], ["Dy", 0.6111, 0.711, 0.5878], ["O", 0.9063, 0.0867, 0.8753], ["O", 0.304, 0.5326, 0.6621], ["Dy", 0.8834, 0.8857, 0.8473], ["O", 0.6411, 0.7022, 0.7943], ["O", 0.4595, 0.9728, 0.7854], ["Al", 0.2879, 0.6983, 0.674], ["O", 0.2322, 0.0892, 0.9598], ["Dy", 0.3955, 0.3831, 0.7546], ["O", 0.8704, 0.703, 0.8797], ["Dy", 0.1235, 0.4582, 0.6444], ["Dy", 0.8583, 0.3421, 0.7011], ["O", 0.7805, 0.5515, 0.953], ["O", 0.5969, 0.1423, 0.5603], ["N", 0.5447, 0.7377, 0.9488], ["N", 0.382, 0.8548, 0.4423], ["Dy", 0.3646, 0.5232, 0.5085], ["Dy", 0.5901, 0.1792, 0.6746], ["Dy", 0.5939, 0.3391, 0.5724], ["Dy", 0.0607, 0.5729, 0.7436], ["Dy", 0.6389, 0.9073, 0.7842], ["O", 0.0477, 0.3012, 0.8105], ["Dy", 0.5904, 0.3418, 0.8593], ["O", 0.118, 0.6599, 0.6847], ["O", 0.2122, 0.251, 0.4779], ["O", 0.0018, 0.1873, 0.9542], ["Al", 0.6089, 0.7065, 0.8484], ["O", 0.1262, 0.8104, 0.5608], ["N", 0.8504, 0.5447, 0.7255], ["Al", 0.5227, 0.0182, 0.5837], ["O", 0.6532, 0.3272, 0.7161], ["O", 0.8135, 0.0042, 0.7934], ["O", 0.3587, 0.946, 0.8773], ["Dy", 0.8051, 0.9648, 0.6322], ["O", 0.5061, 0.5534, 0.727], ["N", 0.8592, 0.3883, 0.4368], ["O", 0.5692, 0.8949, 0.5502], ["O", 0.967, 0.5565, 0.475], ["Dy", 0.6798, 0.4948, 0.7676], ["Dy", 0.3894, 0.6612, 0.7779], ["Dy", 0.0668, 0.6895, 0.9064], ["O", 0.6005, 0.9884, 0.6319], ["O", 0.9244, 0.8743, 0.6854], ["Dy", 0.7944, 0.7263, 0.6993], ["O", 0.4204, 0.357, 0.5421], ["Dy", 0.8734, 0.2114, 0.8129], ["N", 0.2271, 0.6655, 0.4765], ["O", 0.5476, 0.5508, 0.4645], ["O", 0.3792, 0.3936, 0.4422], ["Dy", 0.84, 0.5319, 0.5964], ["O", 0.8776, 0.3596, 0.9875], ["N", 0.118, 0.6303, 0.98], ["O", 0.0348, 0.6016, 0.6006], ["O", 0.5065, 0.1773, 0.9536], ["O", 0.0727, 0.3965, 0.7085], ["N", 0.8052, 0.3937, 0.5437], ["Dy", 0.1231, 0.2433, 0.7509], ["Dy", 0.4338, 0.5905, 0.9116], ["Dy", 0.5293, 0.7841, 0.4903], ["O", 0.7232, 0.7501, 0.4659], ["Dy", 0.3706, 0.111, 0.8333], ["O", 0.4472, 0.708, 0.8484], ["Dy", 0.3337, 0.2754, 0.9322], ["O", 0.9374, 0.7864, 0.9607], ["N", 0.2319, 0.2121, 0.8768], ["Dy", 0.7027, 0.0423, 0.5137], ["Dy", 0.7461, 0.7402, 0.9327], ["O", 0.6411, 0.5176, 0.6098], ["N", 0.7686, 0.1899, 0.4739], ["O", 0.7134, 0.9927, 0.9543], ["O", 0.4027, 0.0552, 0.6842], ["Al", 0.3102, 0.8, 0.8605], ["Dy", 0.1833, 0.4012, 0.8437], ["Dy", 0.9672, 0.9877, 0.7411], ["Dy", 0.7578, 0.5504, 0.4922], ["N", 0.77, 0.3861, 0.8193], ["Dy", 0.0212, 0.9794, 0.5428], ["O", 0.3605, 0.0112, 0.5879], ["O", 0.0416, 0.1816, 0.5432], ["Dy", 0.4943, 0.8718, 0.6801], ["O", 0.5138, 0.3097, 0.6352], ["N", 0.3986, 0.9144, 0.9803], ["O", 0.8376, 0.0065, 0.5655], ["O", 0.5412, 0.1402, 0.8674], ["N", 0.4568, 0.7192, 0.637], ["O", 0.9209, 0.1906, 0.7447], ["Dy", 0.3304, 0.8065, 0.5807], ["O", 0.6615, 0.8692, 0.7176], ["Dy", 0.0447, 0.7836, 0.6333], ["Dy", 0.9557, 0.2075, 0.6064], ["Dy", 0.5219, 0.9769, 0.9144], ["O", 0.5107, 0.4296, 0.8034], ["O", 0.0449, 0.5057, 0.8782], ["N", 0.2439, 0.507, 0.7791]]}, "definitions": "The barrier for holes is the channel's valence edge less the insulator's, and that for electrons is the insulator's conduction edge less the channel's. By our own rule, the glass's valence edge passes over one filled level for every 20 anions, which in oxides usually puts it 0.2 to 0.7 eV under the highest, and with nitrogen can put it further. Its conduction edge passes over up to as many empty levels that are spread over fewer than ten atoms.", "run_times": ["r²SCAN and HSE06 on the channel's crystal in our DFT code (8 atoms): 26 s on 16 vCPUs (Intel Xeon).", "melt, quench and vibrations of the glass with PET-MAD, 6 runs (97 atoms): 771 to 2,212 s each on 4 vCPUs (AMD EPYC, Intel Xeon).", "r²SCAN relaxation of the glass in our DFT code, 6 runs (97 atoms): 201 to 434 s each on 16 vCPUs (Intel Xeon).", "levels of the glass in our DFT code, once with HSE06 and twice with dielectric-dependent PBE0, 6 runs (97 atoms): 341 to 575 s each on 16 vCPUs (AMD EPYC, Intel Xeon).", "melt and quench of the insulator on the channel with PET-MAD, 10 runs (216 atoms): 539 to 1,076 s each on 16 vCPUs (AMD EPYC, Intel Xeon).", "r²SCAN relaxation of the stack in our DFT code, 10 runs (216 atoms): 137 to 373 s each on 16 vCPUs (AMD EPYC, Intel Xeon)."]}